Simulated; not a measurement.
{"formula": "SrRu2Ge2", "space_group": "Fddd", "property": "plasma frequency and Fermi velocity", "method": {"name": "r²SCAN", "program": "The DFT code and BoltzTraP2 26.3.1", "known_error": "In our tests on 28 metals, its plasma frequencies missed the measured ones by 13% in the median and were mostly too high, most of all in the magnets Fe and FeSn, at 1.7 and 2.6 times the measured."}, "notes": ["BoltzTraP2 interpolated the bands from 3340 irreducible k-points. The sums over the Fermi surface are at 300 K, without spin–orbit coupling. The plasma frequency is Drude's, unscreened. All electrons are taken to have one mean free path λ, which isn't calculated. Correlations that make electrons heavier are left out."], "caution": "Some of these results are doubtful; see the notes after them.", "structure": {"origin_choice": 2, "cell": {"a": 6.151, "b": 10.396, "c": 12.822}, "sites": [["Sr", "8a", 0.125, 0.125, 0.125], ["Ru", "16g", 0.125, 0.125, 0.5047], ["Ge", "16f", 0.125, 0.4449, 0.125]], "relaxed_in": "r²SCAN", "starting_structure": "a calculated one from the Alexandria database"}, "values": {"plasma_frequency_eV": 1.3, "rms_fermi_velocity_1e5_m_per_s": 2.5, "resistivity_times_mean_free_path_1e-16_ohm_m2": 83.3, "lowest_plasma_frequency_eV": 1.02, "highest_plasma_frequency_eV": 1.73, "resistivity_times_mean_free_path_along_best_axis_1e-16_ohm_m2": 52.2, "resistivity_times_mean_free_path_along_worst_axis_1e-16_ohm_m2": 124}, "ground_state": {"method": "r²SCAN", "program": "dft", "energy_above_hull_meV_per_atom": 0, "magnetic_order": "none"}, "notes_on_the_results": {"notes": ["The plasma frequency is 1.73 eV along b, 1.03 along c and 1.02 along a, with a root mean square of 1.30. On their own k-mesh, these sums have 0.21 states per eV and atom at the Fermi level.", "The resistivity times λ is 52.2 × 10⁻¹⁶ Ω m² along b, 114 along a and 124 along c, with a harmonic mean of 83.3.", "In this method it has few carriers, whose number rests on a slight overlap of the bands, so these figures are only rough."]}, "run_times": {"this_property": ["r²SCAN single point with band energies, 11 runs (10 atoms, 245 k-points): from 12 s (bands at 79 k-points) to 42 s (bands at 1,201 k-points) on 16 vCPUs (AMD EPYC), summing to 5.0 min.", "BoltzTraP2, band interpolation and Boltzmann transport, 4 runs (10 atoms, 5 bands): from 4 s (79 irreducible k-points) to 9 s (1,201 irreducible k-points) on 4 vCPUs (AMD EPYC), summing to 21 s.", "BoltzTraP2, band interpolation and Boltzmann transport (10 atoms, 5 bands, 3,340 irreducible k-points): 40 s on 32 vCPUs (AMD EPYC).", "Together these used 1.7 vCPU-hours."]}}